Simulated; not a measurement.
{"formula": "Ti2Ir2BiSb", "space_group": "Pm", "property": "refractive index and optical absorption", "method": {"name": "r²SCAN by independent particles, moved to HSE06's gap, without excitons, local fields, phonons or spin–orbit coupling", "program": "dft", "known_error": "In our tests on 54 crystals with direct gaps over 1.2 eV, it missed the refractive index measured below the gap by 3% on average, while Abbe numbers were about a quarter too high, and absorption near the edge was often only half the measured."}, "notes": ["If p, d or f levels of Ir, Bi and Sb form a band edge, spin–orbit coupling mixes them, which can brighten a weak or forbidden transition, though not one that parity forbids.", "The onsets share the error of HSE06's gap. In our tests on nine compounds of Pd, Pt or Ir without moments, none an oxide, fluoride or chloride, HSE06 missed the measured gap by 0.3 eV on average, either way.", "The remaining notes are on the crystal's structure and ground state.", "With spin–orbit coupling a gap in r²SCAN is usually too narrow, so it needn't be nearer the real one than the gap without."], "caution": "Some of these results are doubtful; see the notes after them.", "structure": {"cell": {"a": 10.741, "b": 4.38, "c": 10.758, "beta": 109.5}, "sites": [["Ti", "1a", 0, 0, 0], ["Ti", "1a", 0.246, 0, 0.7508], ["Ti", "1a", 0.497, 0, 0.503], ["Ti", "1a", 0.7477, 0, 0.2569], ["Ti", "1b", 0.1228, 0.5, 0.3825], ["Ti", "1b", 0.3727, 0.5, 0.1272], ["Ti", "1b", 0.6209, 0.5, 0.8759], ["Ti", "1b", 0.8743, 0.5, 0.6267], ["Ir", "1a", 0.0021, 0, 0.7515], ["Ir", "1a", 0.2452, 0, 0.507], ["Ir", "1a", 0.5034, 0, 0.2582], ["Ir", "1a", 0.7473, 0, 0.0021], ["Ir", "1b", 0.1246, 0.5, 0.1211], ["Ir", "1b", 0.368, 0.5, 0.8726], ["Ir", "1b", 0.6163, 0.5, 0.6226], ["Ir", "1b", 0.8735, 0.5, 0.3851], ["Bi", "1a", 0.2482, 0, 0.2545], ["Bi", "1a", 0.4966, 0, 0.003], ["Bi", "1a", 0.7481, 0, 0.7512], ["Bi", "1b", 0.8746, 0.5, 0.1305], ["Sb", "1a", 0.9972, 0, 0.5034], ["Sb", "1b", 0.1225, 0.5, 0.8752], ["Sb", "1b", 0.3713, 0.5, 0.6272], ["Sb", "1b", 0.6229, 0.5, 0.3789]], "relaxed_in": "r²SCAN", "starting_structure": "a calculated one from the Open Quantum Materials Database"}, "values": {"refractive_index_at_long_wavelengths": 3.93, "electronic_permittivity": 15.5, "refractive_index_at_589_nm": 4.94, "refractive_index_at_589_nm_by_polarisation": {"at 43° from a": 4.93, "along b": 4.95, "at 23° from c": 4.95}, "birefringence_at_long_wavelengths": 0.005, "birefringence_at_589_nm": 0.021, "abbe_number": null, "onset_of_direct_absorption_at_1_per_μm_eV": 2.16, "onset_above_band_gap_eV": 0.52, "onset_of_direct_absorption_at_10_per_μm_eV": 2.44, "direct_absorption_at_589_nm_per_μm": 0.4, "efficiency_of_an_ideal_solar_cell_0.5_μm_thick_by_direct_absorption_percent": 14.8}, "ground_state": {"method": "r²SCAN", "program": "dft", "energy_above_hull_meV_per_atom": 40, "magnetic_order": "none"}, "notes_on_the_results": {"notes": ["Every transition is moved up by 0.60 eV, which makes the least direct gap 1.65 eV, as in HSE06. That is also its band gap, to within 0.02 eV.", "The transition across r²SCAN's least direct gap, at Γ, is forbidden or nearly so: its Kane energy 2|p|²/m is under 0.01 eV. The first transition at that point whose mean Kane energy is 1 eV or more lies 0.53 eV higher.", "Direct absorption that is under 1 per μm, but can still matter in a thick piece, begins at the least direct gap of 1.65 eV.", "The polarisations' onsets lie close together: their spread, from where one reaches 1 per μm to where all do, is 0.02 eV.", "Up to 9 eV, the mean ε₂, smoothed by 0.1 eV, has peaks of 36 at 3.1 eV, 22 at 4.8 eV, 11 at 6.5 eV and 8.8 at 7.7 eV.", "Light of 589 nm lies above the direct gap, so the index there is the real part of a complex one, which we haven't tested and which can change fast with the wavelength. The mean index rises by 1.6400 from 656 to 486 nm, for an Abbe number of 2.4, which doesn't count, since the crystal absorbs at or near those wavelengths.", "Sunlight (AM1.5G) offers 24.5 mA/cm² above the band gap of 1.64 eV, of which a film 500 nm thick on a mirror, with no reflection at its front, absorbs 12.1. With only the radiative loss of a perfect absorber with that gap, a film's efficiency would be 14.8%.", "Spin–orbit coupling, which is left out, narrows the least direct gap by 0.11 eV, and may move the onsets by as much.", "The remaining notes are on the crystal's structure and ground state.", "The ground state's band edges weren't searched for again with spin–orbit coupling, so its gap with that may be too wide.", "Without spin–orbit coupling, a narrow gap in r²SCAN of a compound of Sb, Te, Hg or Tl can be too wide as well as too narrow."]}, "run_times": {"this_property": ["HSE06 single point with band energies (24 atoms, 48 k-points, bands at 4 k-points): 49 s on 32 vCPUs (AMD EPYC).", "r²SCAN single point with independent-particle optics (24 atoms, 40 k-points, 20-point k-mesh for the optics, 348 bands, k·p interpolation between the k-points): 8.1 min on 4 vCPUs (Intel Xeon).", "r²SCAN single point with independent-particle optics (24 atoms, 40 k-points, 1 k-point for the optics, 114 empty bands): 4.6 min on 4 vCPUs (Intel Xeon).", "Together these used 77 vCPU-minutes."]}}